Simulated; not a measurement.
{"material": "TaSi₂ on BeTe(001)", "family": "semiconductors under one contact", "design": {"semiconductor": "BeTe", "face": "(001)", "contact": "TaSi2"}, "name": "TaSi₂ on BeTe(001)", "semiconductor": "BeTe", "semiconductor_face": "(001)", "contact": "TaSi2", "contact_structure": "CrSi₂ type", "contact_space_group": "P6_222", "spin": "none, so any magnetic order is left out", "terminating_element": null, "segregated_element": null, "method": "Periodic cells of alternating semiconductor and contact, each with two interfaces and its own orientation of the contact, which takes the strain. The learned potential PET-MAD chose each cell's endings and arrangement. Our DFT code then relaxed all but the semiconductor's middle in r²SCAN (PAW, 480 eV). A barrier joins r²SCAN's Fermi level to the bulk's HSE06 band edges through the electrostatic potential in that middle, with spin–orbit coupling in the valence edge. It and the interface energy are means of the cell's two interfaces. The interface energy is against the bulk semiconductor and the strained contact, whose strain energy is the learned potential's, at the chemical potentials given, which are in the middle of any range that is left free, and against the pure element for any added atoms. That with no reservoir has each cell at the potentials that favour it least, of those that the two crystals allow. A relaxation has settled once its forces are under 0.12 eV/Å and the next step promises under 0.03 eV, or once they are under 0.35 eV/Å and two steps have gained under 0.03 eV.", "check_against_measurements": {"summary": "The calculated electron barriers were compared with 84 published values, for cleanly laid metals and a few silicides on 16 semiconductors, and their difference between two semiconductors under one contact was 0.42 eV off (root mean square), or 0.38 eV without two partly finished cases. Diamond, SiC, GaN and ZnO were then set aside, as their barriers had been 0.6 to 1.2 eV off in separate checks of changing the contact, and on the other eleven it was 0.30 eV off, against 0.58 eV for predicting none, with barriers that were 0.16 eV too low on average, and nearly 0.4 eV on ZnS, ZnTe and CdTe. The difference between two contacts on one III–V crystal was worse than predicting none, and so was that between two nitrides or other such compounds on Si or Ge. On Ge, counting a later comparison, six of the seven contacts that were calculated under 0.35 eV measure 0.49 to 0.60. The ordered alloys, InAs, GaSb, AlSb, AlP, BP, BAs, BeTe, CdSe, the polar faces of CdS, compound contacts on any of these but Si and Ge, hole barriers, interface energies and the effect of changing the face are unchecked.", "properties": {"electron barrier": {"bar": "missed, with an error in a change of 0.42 eV, against a bar of 0.40 and 1.50 for predicting no change, once two partly finished cases are counted", "least_change_taken_as_resolved": "0.45 eV"}}, "failed": {"a barrier's change between two contacts on one III–V crystal": "an error in a change of 0.22 eV, against a bar of 0.40 and 0.17 for predicting no change", "a barrier's change between two nitrides or other such compounds on Si or Ge": "an error in a change of 0.36 eV, against a bar of 0.40 and 0.26 for predicting no change"}}, "notes": ["every interface is clean and at 0 K; the search lets the outer 3 to 4 Å of each crystal mix, which for a reactive metal can take up most or all of the contact, as that may be only 11 Å thick", "the search is short and can miss the lowest arrangement, and the barriers have no image lowering or band bending", "the k-mesh is shifted to leave out the zone's centre, so states at a band's very edge aren't sampled; a negative barrier means that the Fermi level lies in the band, and its size is rough", "VASP supplied the band edges' small steps from the k-mesh to the true extrema, and the spin–orbit shift"], "caution": "Some of these results are doubtful; see the notes after them.", "electron_barrier_eV": 1.79, "hole_barrier_eV": 0.62, "hse06_band_gap_eV": 2.41, "interface_energy_J_per_m2": 1.69, "interface_energy_with_no_reservoir_J_per_m2": 2.07, "values_are": "means over the cells", "cells_without_a_result": 0, "barrier_standard_error_eV": 0.12, "barrier_standard_error_is": "from these cells' scatter", "chemical_potentials_against_the_elements_eV": {"Be": -0.47, "Te": -0.47, "Ta": -0.69, "Si": -0.35}, "cells": [{"contact_face": "(10-10)", "contact_strains_percent": [4.0, -1.7], "area_angstrom2": 96.1, "formula": "Be48Si54Ta33Te54", "electron_barrier_eV": 1.6, "hole_barrier_eV": 0.81, "interface_energy_J_per_m2": 1.46, "rough_electron_barriers_at_the_semiconductors_upper_and_lower_faces_from_the_field_in_its_middle_eV": [1.81, 1.38], "k_mesh": [4, 2, 1], "largest_force_eV_per_angstrom": 0.061, "relaxation_settled": true, "thickest_mixed_layer_angstrom": 0.0, "contact_atoms": 87, "contact_atoms_over_3.6_angstrom_from_the_semiconductors": 69, "structure_from_the_learned_potential": {"lattice_angstrom": [[8.005, 0.0, 0.0], [0.0, 12.007, 0.0], [-4.019, 3.992, 39.078]], "species": ["Si", "Si", "Si", "Si", "Si", "Si", "Ta", "Ta", "Ta", "Si", "Si", "Si", "Si", "Si", "Si", "Si", "Si", "Si", "Ta", "Ta", "Ta", "Ta", "Ta", "Ta", "Te", "Te", "Te", "Te", "Te", "Te", "Be", "Be", "Be", "Be", "Be", "Be", "Te", "Te", "Te", "Te", "Te", "Te", "Be", "Be", "Be", "Be", "Be", "Be", "Te", "Te", "Te", "Te", "Te", "Te", "Be", "Be", "Be", "Be", "Be", "Be", "Te", "Te", "Te", "Te", "Te", "Te", "Be", "Be", "Be", "Be", "Be", "Be", "Te", "Te", "Te", "Te", "Te", "Te", "Be", "Be", "Be", "Be", "Be", "Be", "Te", "Te", "Te", "Te", "Te", "Te", "Be", "Be", "Be", "Be", "Be", "Be", "Te", "Te", "Te", "Te", "Te", "Te", "Be", "Be", "Be", "Be", "Be", "Be", "Te", "Te", "Te", "Te", "Te", "Te", "Be", "Be", "Be", "Be", "Be", "Be", "Te", "Te", "Te", "Te", "Te", "Te", "Ta", "Ta", "Ta", "Ta", "Ta", "Ta", "Si", "Si", "Si", "Si", "Si", "Si", "Si", "Si", "Si", "Ta", "Ta", "Ta", "Si", "Si", "Si", "Si", "Si", "Si", "Si", "Si", "Si", "Ta", "Ta", "Ta", "Ta", "Ta", "Ta", "Si", "Si", "Si", "Si", "Si", "Si", "Si", "Si", "Si", "Ta", "Ta", "Ta", "Si", "Si", "Si", "Si", "Si", "Si", "Si", "Si", "Si", "Ta", "Ta", "Ta", "Ta", "Ta", "Ta", "Si", "Si", "Si"], "cartesian_positions_angstrom": [[3.582, 8.395, -15.964], [0.412, 7.635, -15.964], [0.876, 4.402, -15.948], [5.723, 3.638, -15.947], [6.273, 0.388, -15.946], [3.117, 11.628, -15.945], [7.36, 10.023, -15.363], [1.991, 2.012, -15.358], [4.633, 6.006, -15.363], [4.474, 1.709, -14.659], [7.516, 2.312, -14.656], [7.052, 5.762, -14.547], [4.944, 10.269, -14.547], [2.192, 6.236, -14.533], [1.799, 9.793, -14.533], [3.234, 3.99, -14.049], [0.752, 0.034, -14.049], [5.997, 8.016, -14.022], [0.704, 4.33, -13.319], [3.283, 11.696, -13.317], [3.498, 8.263, -13.315], [0.493, 7.768, -13.317], [5.703, 3.618, -13.269], [6.288, 0.404, -13.27], [4.262, 5.984, -11.499], [7.758, 10.026, -11.495], [7.898, 2.138, -11.451], [4.12, 1.874, -11.452], [3.808, 9.971, -11.126], [0.202, 6.052, -11.126], [1.999, 1.998, -9.974], [2.291, 5.986, -9.918], [1.718, 10.022, -9.914], [5.949, 9.951, -9.891], [6.066, 6.062, -9.892], [6.007, 2.006, -9.853], [2.07, 3.974, -8.539], [1.936, 0.026, -8.535], [6.007, 4.024, -8.493], [6.004, 11.989, -8.494], [2.006, 8.003, -8.493], [6.007, 8.006, -8.444], [0.026, 3.999, -7.106], [3.979, 0.006, -7.105], [0.019, 7.982, -7.059], [4.026, 3.991, -7.055], [7.982, 0.014, -7.055], [3.989, 8.03, -7.058], [4.003, 1.989, -5.668], [3.994, 6.008, -5.664], [3.998, 10.026, -5.666], [0.001, 2.014, -5.667], [0.007, 5.982, -5.666], [0.01, 10.001, -5.665], [6.004, 10.006, -4.245], [6.004, 2.001, -4.245], [6.004, 6.004, -4.245], [2.001, 10.006, -4.245], [2.001, 2.001, -4.245], [2.001, 6.004, -4.245], [6.004, 12.007, -2.83], [6.004, 4.002, -2.83], [6.004, 8.005, -2.83], [2.001, 12.007, -2.83], [2.001, 4.002, -2.83], [2.001, 8.005, -2.83], [0.0, 8.005, -1.415], [0.0, 0.0, -1.415], [0.0, 4.002, -1.415], [4.002, 8.005, -1.415], [4.002, 0.0, -1.415], [4.002, 4.002, -1.415], [0.0, 10.006, 0.0], [0.0, 2.001, 0.0], [0.0, 6.004, 0.0], [4.002, 10.006, 0.0], [4.002, 2.001, 0.0], [4.002, 6.004, 0.0], [2.001, 6.004, 1.415], [2.001, 10.006, 1.415], [2.001, 2.001, 1.415], [6.004, 6.004, 1.415], [6.004, 10.006, 1.415], [6.004, 2.001, 1.415], [2.001, 8.005, 2.83], [2.001, 12.007, 2.83], [2.001, 4.002, 2.83], [6.004, 8.005, 2.83], [6.004, 12.007, 2.83], [6.004, 4.002, 2.83], [4.002, 4.002, 4.245], [4.002, 8.005, 4.245], [4.002, 0.0, 4.245], [8.005, 4.002, 4.245], [8.005, 8.005, 4.245], [8.005, 0.0, 4.245], [3.996, 6.009, 5.67], [4.001, 10.013, 5.654], [3.992, 1.982, 5.658], [0.005, 5.996, 5.67], [0.008, 10.022, 5.658], [8.003, 1.992, 5.654], [6.003, 1.956, 7.058], [5.999, 10.049, 7.059], [6.002, 6.004, 7.077], [1.988, 1.975, 7.079], [2.01, 10.03, 7.081], [1.999, 6.003, 7.108], [5.89, 3.951, 8.436], [6.114, 8.053, 8.439], [1.948, 3.963, 8.504], [2.051, 8.039, 8.505], [1.995, 12.005, 8.544], [5.998, -0.002, 8.543], [7.874, 3.932, 9.811], [4.126, 8.067, 9.813], [3.925, 3.88, 9.964], [0.074, 8.123, 9.967], [0.025, 11.877, 10.012], [3.963, 0.127, 10.011], [4.146, 6.021, 11.11], [7.859, 5.977, 11.106], [4.389, 10.057, 11.254], [7.602, 1.941, 11.254], [0.376, 9.975, 11.603], [3.614, 2.028, 11.6], [6.183, 10.259, 13.534], [5.801, 1.74, 13.534], [2.965, 9.663, 13.608], [1.008, 2.34, 13.61], [3.466, 6.299, 13.676], [0.506, 5.698, 13.678], [1.988, -0.0, 14.204], [4.685, 4.01, 14.242], [7.294, 7.992, 14.243], [4.397, 11.684, 14.749], [7.585, 0.32, 14.751], [4.848, 8.345, 14.827], [7.13, 3.658, 14.833], [1.69, 7.679, 14.902], [2.284, 4.323, 14.904], [5.986, 6.001, 15.563], [0.626, 10.017, 15.565], [3.344, 1.984, 15.567], [5.861, 1.729, 16.189], [6.114, 10.28, 16.189], [3.142, 9.745, 16.236], [0.827, 2.262, 16.238], [3.5, 6.273, 16.312], [0.466, 5.734, 16.315], [1.983, -0.001, 16.803], [4.669, 3.991, 16.811], [7.302, 8.016, 16.811], [7.532, 0.318, 17.616], [2.212, 4.319, 17.657], [4.86, 8.332, 17.636], [7.11, 3.67, 17.638], [1.752, 7.683, 17.658], [4.439, 11.685, 17.615], [0.642, 10.011, 18.322], [3.32, 1.993, 18.323], [5.984, 6.002, 18.332], [5.74, 1.637, 19.015], [0.399, 5.636, 19.04], [3.061, 9.644, 19.023], [0.902, 2.361, 19.024], [3.564, 6.37, 19.04], [6.228, 10.369, 19.014], [1.982, 12.004, 19.651], [4.658, 3.995, 19.656], [7.309, 8.006, 19.655], [7.494, 0.275, 20.324], [2.169, 4.268, 20.341], [4.818, 8.286, 20.336], [7.148, 3.724, 20.339], [1.791, 7.742, 20.342], [4.472, 11.735, 20.324], [3.324, 1.997, 20.948], [5.982, 6.005, 20.954], [0.634, 10.014, 20.948], [0.881, 2.325, 21.73], [3.522, 6.338, 21.724], [6.193, 10.337, 21.728], [0.437, 5.665, 21.725], [3.077, 9.679, 21.732], [5.771, 1.666, 21.73], [1.98, 0.0, 22.455], [4.673, 4.01, 22.455], [7.291, 7.997, 22.455]]}, "structure_relaxed_in_r2scan": {"lattice_angstrom": [[8.005, 0.0, 0.0], [0.0, 12.007, 0.0], [-4.01, 3.989, 39.155]], "species": ["Si", "Si", "Si", "Si", "Si", "Si", "Ta", "Ta", "Ta", "Si", "Si", "Si", "Si", "Si", "Si", "Si", "Si", "Si", "Ta", "Ta", "Ta", "Ta", "Ta", "Ta", "Te", "Te", "Te", "Te", "Te", "Te", "Be", "Be", "Be", "Be", "Be", "Be", "Te", "Te", "Te", "Te", "Te", "Te", "Be", "Be", "Be", "Be", "Be", "Be", "Te", "Te", "Te", "Te", "Te", "Te", "Be", "Be", "Be", "Be", "Be", "Be", "Te", "Te", "Te", "Te", "Te", "Te", "Be", "Be", "Be", "Be", "Be", "Be", "Te", "Te", "Te", "Te", "Te", "Te", "Be", "Be", "Be", "Be", "Be", "Be", "Te", "Te", "Te", "Te", "Te", "Te", "Be", "Be", "Be", "Be", "Be", "Be", "Te", "Te", "Te", "Te", "Te", "Te", "Be", "Be", "Be", "Be", "Be", "Be", "Te", "Te", "Te", "Te", "Te", "Te", "Be", "Be", "Be", "Be", "Be", "Be", "Te", "Te", "Te", "Te", "Te", "Te", "Ta", "Ta", "Ta", "Ta", "Ta", "Ta", "Si", "Si", "Si", "Si", "Si", "Si", "Si", "Si", "Si", "Ta", "Ta", "Ta", "Si", "Si", "Si", "Si", "Si", "Si", "Si", "Si", "Si", "Ta", "Ta", "Ta", "Ta", "Ta", "Ta", "Si", "Si", "Si", "Si", "Si", "Si", "Si", "Si", "Si", "Ta", "Ta", "Ta", "Si", "Si", "Si", "Si", "Si", "Si", "Si", "Si", "Si", "Ta", "Ta", "Ta", "Ta", "Ta", "Ta", "Si", "Si", "Si"], "cartesian_positions_angstrom": [[3.557, 8.385, -15.959], [0.431, 7.645, -15.958], [0.878, 4.392, -15.954], [5.752, 3.642, -15.959], [6.24, 0.381, -15.959], [3.11, 11.637, -15.954], [7.361, 10.031, -15.388], [1.994, 2.011, -15.407], [4.632, 5.999, -15.387], [4.464, 1.735, -14.656], [7.529, 2.286, -14.655], [7.069, 5.776, -14.581], [4.924, 10.254, -14.581], [2.191, 6.228, -14.533], [1.798, 9.8, -14.534], [3.24, 3.968, -14.08], [0.748, 0.054, -14.081], [5.997, 8.015, -14.058], [0.68, 4.351, -13.31], [3.307, 11.676, -13.308], [3.495, 8.283, -13.32], [0.495, 7.745, -13.32], [5.729, 3.62, -13.287], [6.263, 0.403, -13.288], [4.226, 6.007, -11.487], [7.777, 10.018, -11.486], [7.877, 2.129, -11.451], [4.124, 1.889, -11.45], [3.853, 9.971, -11.145], [0.146, 6.055, -11.144], [1.998, 2.006, -9.977], [2.265, 5.995, -9.92], [1.734, 10.025, -9.92], [5.984, 9.963, -9.867], [6.02, 6.058, -9.867], [6.002, 2.007, -9.857], [2.054, 3.982, -8.536], [1.946, 0.03, -8.535], [5.993, 4.022, -8.487], [6.012, 11.999, -8.486], [2.001, 8.01, -8.498], [6.003, 8.01, -8.435], [0.017, 4.002, -7.102], [3.983, 0.006, -7.102], [0.015, 7.987, -7.056], [4.015, 3.994, -7.057], [7.991, 0.014, -7.057], [3.986, 8.028, -7.056], [4.001, 1.993, -5.665], [3.992, 6.008, -5.662], [3.996, 10.026, -5.663], [0.001, 2.014, -5.665], [0.006, 5.989, -5.663], [0.01, 10.006, -5.662], [6.004, 10.006, -4.245], [6.004, 2.001, -4.245], [6.004, 6.004, -4.245], [2.001, 10.006, -4.245], [2.001, 2.001, -4.245], [2.001, 6.004, -4.245], [6.004, 12.007, -2.83], [6.004, 4.002, -2.83], [6.004, 8.005, -2.83], [2.001, 12.007, -2.83], [2.001, 4.002, -2.83], [2.001, 8.005, -2.83], [0.0, 8.005, -1.415], [0.0, 0.0, -1.415], [0.0, 4.002, -1.415], [4.002, 8.005, -1.415], [4.002, 0.0, -1.415], [4.002, 4.002, -1.415], [0.0, 10.006, 0.0], [0.0, 2.001, 0.0], [0.0, 6.004, 0.0], [4.002, 10.006, 0.0], [4.002, 2.001, 0.0], [4.002, 6.004, 0.0], [2.001, 6.004, 1.415], [2.001, 10.006, 1.415], [2.001, 2.001, 1.415], [6.004, 6.004, 1.415], [6.004, 10.006, 1.415], [6.004, 2.001, 1.415], [2.001, 8.005, 2.83], [2.001, 12.007, 2.83], [2.001, 4.002, 2.83], [6.004, 8.005, 2.83], [6.004, 12.007, 2.83], [6.004, 4.002, 2.83], [4.002, 4.002, 4.245], [4.002, 8.005, 4.245], [4.002, 0.0, 4.245], [8.005, 4.002, 4.245], [8.005, 8.005, 4.245], [8.005, 0.0, 4.245], [3.992, 6.008, 5.662], [3.999, 10.013, 5.647], [3.99, 1.984, 5.652], [0.008, 5.999, 5.662], [0.01, 10.022, 5.652], [8.005, 1.994, 5.647], [6.004, 1.966, 7.046], [6.0, 10.038, 7.046], [6.002, 6.002, 7.061], [1.989, 1.981, 7.077], [2.01, 10.023, 7.077], [1.999, 6.002, 7.107], [5.904, 3.956, 8.422], [6.098, 8.048, 8.422], [1.95, 3.963, 8.498], [2.048, 8.041, 8.497], [1.998, 12.005, 8.527], [6.001, -0.002, 8.511], [7.88, 3.938, 9.802], [4.121, 8.062, 9.803], [3.937, 3.91, 9.946], [0.06, 8.094, 9.945], [0.017, 11.862, 9.973], [3.978, 0.138, 9.972], [4.148, 6.038, 11.115], [7.858, 5.964, 11.112], [4.377, 10.069, 11.249], [7.614, 1.931, 11.248], [0.324, 9.962, 11.572], [3.664, 2.039, 11.568], [6.162, 10.262, 13.522], [5.822, 1.739, 13.521], [2.995, 9.66, 13.604], [0.98, 2.342, 13.606], [3.479, 6.331, 13.67], [0.496, 5.666, 13.671], [1.988, -0.002, 14.217], [4.688, 4.019, 14.259], [7.291, 7.98, 14.258], [4.387, 11.678, 14.761], [7.595, 0.322, 14.762], [4.88, 8.351, 14.829], [7.099, 3.65, 14.832], [1.674, 7.673, 14.882], [2.302, 4.326, 14.883], [5.989, 6.0, 15.557], [0.633, 10.014, 15.568], [3.342, 1.986, 15.57], [5.863, 1.708, 16.187], [6.116, 10.292, 16.187], [3.158, 9.723, 16.239], [0.817, 2.277, 16.24], [3.48, 6.278, 16.298], [0.493, 5.723, 16.298], [1.987, -0.004, 16.806], [4.671, 3.994, 16.82], [7.307, 8.006, 16.82], [7.542, 0.302, 17.639], [2.221, 4.298, 17.682], [4.869, 8.322, 17.668], [7.109, 3.679, 17.669], [1.753, 7.703, 17.681], [4.437, 11.698, 17.639], [0.646, 10.01, 18.346], [3.327, 1.991, 18.346], [5.989, 6.0, 18.35], [5.751, 1.639, 19.042], [0.407, 5.64, 19.059], [3.068, 9.649, 19.049], [0.905, 2.351, 19.049], [3.566, 6.361, 19.059], [6.227, 10.361, 19.042], [1.987, 12.004, 19.672], [4.661, 3.997, 19.666], [7.317, 8.004, 19.666], [7.497, 0.273, 20.369], [2.169, 4.269, 20.383], [4.823, 8.28, 20.372], [7.155, 3.721, 20.373], [1.804, 7.732, 20.383], [4.481, 11.728, 20.369], [3.326, 1.994, 20.97], [5.989, 6.001, 20.97], [0.646, 10.008, 20.97], [0.885, 2.312, 21.779], [3.543, 6.325, 21.775], [6.211, 10.319, 21.776], [0.43, 5.676, 21.775], [3.088, 9.688, 21.779], [5.766, 1.681, 21.777], [1.986, -0.003, 22.516], [4.671, 4.003, 22.512], [7.307, 7.998, 22.512]]}}, {"contact_face": "(0001)", "contact_strains_percent": [0.5, -3.3], "area_angstrom2": 96.1, "formula": "Be44Si80Ta40Te48", "electron_barrier_eV": 1.77, "hole_barrier_eV": 0.63, "interface_energy_J_per_m2": 1.95, "rough_electron_barriers_at_the_semiconductors_upper_and_lower_faces_from_the_field_in_its_middle_eV": [1.52, 2.03], "k_mesh": [4, 2, 1], "largest_force_eV_per_angstrom": 0.052, "relaxation_settled": true, "thickest_mixed_layer_angstrom": 0.0, "contact_atoms": 120, "contact_atoms_over_3.6_angstrom_from_the_semiconductors": 91, "structure_from_the_learned_potential": {"lattice_angstrom": [[-8.005, 0.0, 0.0], [-4.002, -12.007, 0.0], [1.985, -2.511, 40.535]], "species": ["Si", "Si", "Ta", "Ta", "Ta", "Ta", "Ta", "Si", "Si", "Si", "Si", "Si", "Si", "Si", "Si", "Si", "Ta", "Si", "Si", "Ta", "Si", "Ta", "Si", "Si", "Si", "Si", "Si", "Si", "Ta", "Ta", "Be", "Te", "Te", "Te", "Te", "Te", "Te", "Be", "Be", "Be", "Be", "Be", "Te", "Te", "Te", "Te", "Te", "Te", "Be", "Be", "Be", "Be", "Be", "Be", "Te", "Te", "Te", "Te", "Te", "Te", "Be", "Be", "Be", "Be", "Be", "Be", "Te", "Te", "Te", "Te", "Te", "Te", "Be", "Be", "Be", "Be", "Be", "Be", "Te", "Te", "Te", "Te", "Te", "Te", "Be", "Be", "Be", "Be", "Be", "Be", "Te", "Te", "Te", "Te", "Te", "Te", "Be", "Be", "Be", "Be", "Be", "Be", "Te", "Te", "Te", "Te", "Te", "Te", "Be", "Be", "Be", "Be", "Be", "Be", "Te", "Te", "Te", "Te", "Te", "Te", "Be", "Be", "Ta", "Si", "Si", "Si", "Ta", "Si", "Ta", "Ta", "Ta", "Si", "Si", "Si", "Si", "Si", "Si", "Si", "Si", "Si", "Si", "Si", "Si", "Si", "Si", "Si", "Si", "Ta", "Ta", "Ta", "Ta", "Ta", "Si", "Si", "Si", "Si", "Si", "Ta", "Ta", "Ta", "Ta", "Ta", "Si", "Si", "Si", "Si", "Si", "Ta", "Ta", "Ta", "Ta", "Ta", "Si", "Si", "Si", "Si", "Si", "Si", "Si", "Si", "Si", "Si", "Si", "Si", "Si", "Si", "Si", "Si", "Si", "Si", "Si", "Si", "Ta", "Ta", "Ta", "Ta", "Ta", "Si", "Si", "Si", "Si", "Si", "Ta", "Ta", "Ta", "Ta", "Ta", "Si", "Si", "Si", "Si", "Si"], "cartesian_positions_angstrom": [[-9.377, -9.979, -16.16], [-6.694, -9.843, -16.145], [-4.034, -0.31, -16.153], [-8.037, -7.508, -16.131], [-4.04, -9.915, -16.137], [-8.036, -2.713, -16.121], [-4.032, -5.105, -16.113], [-5.389, -2.769, -16.094], [-2.672, -2.646, -16.098], [-9.395, -5.169, -16.09], [-6.677, -5.052, -16.084], [-1.36, -0.381, -16.096], [-6.706, -0.236, -16.091], [-5.368, -7.571, -16.058], [-2.693, -7.445, -16.062], [-10.596, -9.894, -14.005], [-8.035, -9.972, -13.944], [-5.471, -9.896, -13.944], [-2.62, -0.275, -13.944], [-4.035, -2.619, -13.923], [-5.446, -0.302, -13.937], [-8.034, -5.144, -13.904], [-1.407, -2.741, -13.899], [-6.66, -2.742, -13.882], [-2.659, -5.062, -13.882], [-5.399, -5.083, -13.882], [-6.671, -7.546, -13.885], [-9.4, -7.552, -13.893], [-8.036, -0.248, -13.836], [-4.03, -7.573, -13.804], [-4.031, -0.026, -12.152], [-4.085, -9.972, -11.734], [-7.979, -1.768, -11.371], [-3.997, -6.14, -11.346], [-8.016, -5.966, -11.269], [-8.101, -9.901, -11.16], [-4.006, -2.16, -11.124], [-6.056, -9.991, -9.921], [-6.006, -6.037, -9.925], [-1.933, -1.981, -9.874], [-10.003, -6.053, -9.851], [-6.048, -1.961, -9.782], [-5.972, -8.017, -8.49], [-5.968, -11.98, -8.498], [-6.022, -4.038, -8.481], [-10.027, -11.943, -8.529], [-10.034, -8.046, -8.526], [-1.972, -3.995, -8.484], [-8.068, -8.003, -7.121], [-4.061, 0.002, -7.118], [-7.939, -0.005, -7.079], [-3.941, -7.986, -7.078], [-3.999, -3.99, -7.069], [-8.001, -4.028, -7.036], [-8.002, -6.026, -5.648], [-8.005, -2.007, -5.65], [-4.003, -5.992, -5.649], [-3.999, -1.989, -5.665], [-8.007, -10.005, -5.672], [-3.998, -10.003, -5.653], [-6.004, -10.006, -4.245], [-6.004, -6.004, -4.245], [-10.006, -10.006, -4.245], [-2.001, -6.004, -4.245], [-2.001, -2.001, -4.245], [-6.004, -2.001, -4.245], [-6.004, -8.005, -2.83], [-6.004, -4.002, -2.83], [-10.006, -8.005, -2.83], [-2.001, -4.002, -2.83], [-2.001, 0.0, -2.83], [-6.004, 0.0, -2.83], [-4.002, -12.007, -1.415], [-4.002, -8.005, -1.415], [-8.005, -12.007, -1.415], [-8.005, -8.005, -1.415], [-8.005, -4.002, -1.415], [-4.002, -4.002, -1.415], [-4.002, -10.006, 0.0], [-4.002, -6.004, 0.0], [-8.005, -10.006, 0.0], [-8.005, -6.004, 0.0], [-8.005, -2.001, 0.0], [-4.002, -2.001, 0.0], [-6.004, -2.001, 1.415], [-10.006, -10.006, 1.415], [-2.001, -2.001, 1.415], [-6.004, -10.006, 1.415], [-6.004, -6.004, 1.415], [-2.001, -6.004, 1.415], [-6.004, 0.0, 2.83], [-10.006, -8.005, 2.83], [-2.001, 0.0, 2.83], [-6.004, -8.005, 2.83], [-6.004, -4.002, 2.83], [-2.001, -4.002, 2.83], [-4.002, -4.002, 4.245], [-8.005, -12.007, 4.245], [-8.005, -4.002, 4.245], [-4.002, -12.007, 4.245], [-4.002, -8.005, 4.245], [-8.005, -8.005, 4.245], [-4.004, -2.002, 5.682], [-8.044, -10.006, 5.656], [-7.992, -2.003, 5.689], [-3.98, -10.007, 5.61], [-3.989, -6.006, 5.688], [-8.01, -6.005, 5.681], [-5.981, -9.999, 6.944], [-6.008, -6.054, 7.093], [-2.004, -1.952, 7.1], [-10.057, -10.008, 7.112], [-1.98, -5.872, 7.159], [-5.982, -2.139, 7.156], [-5.95, -11.844, 8.497], [-5.945, -8.158, 8.499], [-6.084, -0.076, 8.452], [-10.082, -7.941, 8.454], [-6.03, -4.195, 8.574], [-2.031, -3.817, 8.577], [-8.073, -11.358, 9.588], [-8.067, -8.666, 9.595], [-6.074, -10.033, 11.118], [-3.448, -9.998, 11.244], [-8.8, -10.021, 11.243], [-4.677, -7.57, 11.248], [-6.049, -0.401, 11.267], [-0.675, -0.469, 11.258], [-6.058, -5.094, 11.27], [-2.057, -2.921, 11.274], [-10.051, -7.617, 11.27], [-4.712, -2.793, 11.289], [-8.715, -5.232, 11.288], [-3.42, -5.265, 11.288], [-7.422, -2.732, 11.291], [-7.407, -7.39, 11.329], [-3.401, -0.604, 11.327], [-7.379, -9.957, 13.364], [-4.735, -10.082, 13.396], [-7.423, -0.352, 13.454], [-4.716, -5.278, 13.462], [-3.418, -7.552, 13.452], [-8.711, -2.873, 13.468], [-3.404, -2.763, 13.468], [-4.707, -0.487, 13.457], [-7.412, -5.143, 13.469], [-8.7, -7.684, 13.462], [-6.056, -7.616, 13.488], [-2.053, -0.418, 13.493], [-10.061, -10.018, 13.488], [-2.058, -5.219, 13.526], [-6.061, -2.812, 13.529], [-10.787, -11.226, 15.652], [-6.79, -8.83, 15.65], [-2.788, -6.438, 15.664], [-6.786, -4.028, 15.674], [-2.78, -1.622, 15.661], [-8.053, -11.218, 15.623], [-4.059, -8.828, 15.635], [-8.061, -6.425, 15.646], [-4.056, -4.021, 15.655], [-8.056, -1.616, 15.654], [-5.323, -11.214, 15.655], [-9.334, -8.821, 15.661], [-5.332, -6.418, 15.665], [-9.331, -4.009, 15.674], [-5.325, -1.602, 15.672], [-6.057, -0.412, 17.839], [-6.056, -10.021, 17.836], [-10.058, -7.625, 17.841], [-6.055, -5.222, 17.844], [-2.055, -2.816, 17.842], [-3.408, -0.469, 17.838], [-3.407, -10.079, 17.842], [-7.407, -7.683, 17.843], [-3.406, -5.282, 17.851], [-7.409, -2.875, 17.852], [-8.701, -9.965, 17.843], [-4.699, -7.564, 17.846], [-8.704, -5.161, 17.852], [-4.702, -2.754, 17.85], [-0.701, -0.351, 17.846], [-7.409, -9.96, 20.046], [-3.407, -7.562, 20.056], [-7.409, -5.162, 20.051], [-3.41, -2.762, 20.045], [-7.409, -0.354, 20.049], [-4.7, -0.476, 20.048], [-4.697, -10.076, 20.048], [-8.702, -7.681, 20.052], [-4.7, -5.283, 20.056], [-8.702, -2.88, 20.048], [-2.052, -0.415, 20.055], [-10.056, -10.021, 20.055], [-6.054, -7.622, 20.058], [-2.053, -5.222, 20.06], [-6.055, -2.819, 20.056], [-10.788, -11.214, 22.238], [-6.785, -8.817, 22.239], [-2.777, -6.418, 22.248], [-6.776, -4.024, 22.235], [-2.78, -1.621, 22.217], [-8.062, -11.218, 22.238], [-4.052, -8.826, 22.257], [-8.054, -6.423, 22.247], [-4.052, -4.02, 22.248], [-8.053, -1.624, 22.237], [-5.33, -11.217, 22.231], [-9.329, -8.82, 22.244], [-5.325, -6.428, 22.247], [-9.323, -4.027, 22.234], [-5.33, -1.62, 22.235]]}, "structure_relaxed_in_r2scan": {"lattice_angstrom": [[-8.005, 0.0, 0.0], [-4.002, -12.007, 0.0], [2.0, -2.455, 40.535]], "species": ["Si", "Si", "Ta", "Ta", "Ta", "Ta", "Ta", "Si", "Si", "Si", "Si", "Si", "Si", "Si", "Si", "Si", "Ta", "Si", "Si", "Ta", "Si", "Ta", "Si", "Si", "Si", "Si", "Si", "Si", "Ta", "Ta", "Be", "Te", "Te", "Te", "Te", "Te", "Te", "Be", "Be", "Be", "Be", "Be", "Te", "Te", "Te", "Te", "Te", "Te", "Be", "Be", "Be", "Be", "Be", "Be", "Te", "Te", "Te", "Te", "Te", "Te", "Be", "Be", "Be", "Be", "Be", "Be", "Te", "Te", "Te", "Te", "Te", "Te", "Be", "Be", "Be", "Be", "Be", "Be", "Te", "Te", "Te", "Te", "Te", "Te", "Be", "Be", "Be", "Be", "Be", "Be", "Te", "Te", "Te", "Te", "Te", "Te", "Be", "Be", "Be", "Be", "Be", "Be", "Te", "Te", "Te", "Te", "Te", "Te", "Be", "Be", "Be", "Be", "Be", "Be", "Te", "Te", "Te", "Te", "Te", "Te", "Be", "Be", "Ta", "Si", "Si", "Si", "Ta", "Si", "Ta", "Ta", "Ta", "Si", "Si", "Si", "Si", "Si", "Si", "Si", "Si", "Si", "Si", "Si", "Si", "Si", "Si", "Si", "Si", "Ta", "Ta", "Ta", "Ta", "Ta", "Si", "Si", "Si", "Si", "Si", "Ta", "Ta", "Ta", "Ta", "Ta", "Si", "Si", "Si", "Si", "Si", "Ta", "Ta", "Ta", "Ta", "Ta", "Si", "Si", "Si", "Si", "Si", "Si", "Si", "Si", "Si", "Si", "Si", "Si", "Si", "Si", "Si", "Si", "Si", "Si", "Si", "Si", "Ta", "Ta", "Ta", "Ta", "Ta", "Si", "Si", "Si", "Si", "Si", "Ta", "Ta", "Ta", "Ta", "Ta", "Si", "Si", "Si", "Si", "Si"], "cartesian_positions_angstrom": [[-9.383, -10.04, -16.11], [-6.701, -9.886, -16.096], [-4.037, -0.378, -16.105], [-8.033, -7.542, -16.057], [-4.042, -9.971, -16.079], [-8.036, -2.758, -16.029], [-4.028, -5.151, -16.022], [-5.391, -2.831, -16.041], [-2.679, -2.705, -16.046], [-9.385, -5.21, -16.023], [-6.672, -5.09, -16.02], [-1.379, -0.425, -16.027], [-6.697, -0.295, -16.037], [-5.375, -7.627, -16.018], [-2.684, -7.498, -16.02], [-10.595, -9.953, -13.95], [-8.04, -9.996, -13.902], [-5.463, -9.976, -13.897], [-2.669, -0.308, -13.881], [-4.03, -2.692, -13.899], [-5.406, -0.341, -13.871], [-8.025, -5.216, -13.841], [-1.43, -2.77, -13.801], [-6.626, -2.697, -13.822], [-2.634, -5.12, -13.789], [-5.422, -5.175, -13.792], [-6.62, -7.555, -13.836], [-9.443, -7.593, -13.848], [-8.036, -0.284, -13.782], [-4.025, -7.642, -13.773], [-4.056, 0.052, -12.073], [-4.056, -9.97, -11.683], [-8.045, -1.91, -11.393], [-3.979, -6.036, -11.388], [-8.004, -5.982, -11.196], [-8.033, -9.764, -11.153], [-4.05, -2.081, -11.101], [-6.007, -9.961, -9.863], [-5.991, -6.022, -9.882], [-1.989, -1.979, -9.837], [-9.99, -6.034, -9.807], [-6.065, -1.985, -9.758], [-5.936, -7.992, -8.466], [-5.969, -11.969, -8.492], [-6.027, -4.034, -8.466], [-10.052, -11.948, -8.544], [-10.032, -8.038, -8.522], [-1.991, -3.988, -8.472], [-8.057, -7.993, -7.115], [-4.076, 0.005, -7.126], [-7.946, 0.002, -7.071], [-3.926, -7.979, -7.052], [-4.005, -3.984, -7.051], [-8.011, -4.021, -7.027], [-8.003, -6.021, -5.65], [-8.009, -2.001, -5.652], [-4.002, -5.984, -5.645], [-4.001, -1.978, -5.667], [-8.01, -10.002, -5.684], [-3.997, -9.998, -5.65], [-6.004, -10.006, -4.245], [-6.004, -6.004, -4.245], [-10.006, -10.006, -4.245], [-2.001, -6.004, -4.245], [-2.001, -2.001, -4.245], [-6.004, -2.001, -4.245], [-6.004, -8.005, -2.83], [-6.004, -4.002, -2.83], [-10.006, -8.005, -2.83], [-2.001, -4.002, -2.83], [-2.001, 0.0, -2.83], [-6.004, 0.0, -2.83], [-4.002, -12.007, -1.415], [-4.002, -8.005, -1.415], [-8.005, -12.007, -1.415], [-8.005, -8.005, -1.415], [-8.005, -4.002, -1.415], [-4.002, -4.002, -1.415], [-4.002, -10.006, 0.0], [-4.002, -6.004, 0.0], [-8.005, -10.006, 0.0], [-8.005, -6.004, 0.0], [-8.005, -2.001, 0.0], [-4.002, -2.001, 0.0], [-6.004, -2.001, 1.415], [-10.006, -10.006, 1.415], [-2.001, -2.001, 1.415], [-6.004, -10.006, 1.415], [-6.004, -6.004, 1.415], [-2.001, -6.004, 1.415], [-6.004, 0.0, 2.83], [-10.006, -8.005, 2.83], [-2.001, 0.0, 2.83], [-6.004, -8.005, 2.83], [-6.004, -4.002, 2.83], [-2.001, -4.002, 2.83], [-4.002, -4.002, 4.245], [-8.005, -12.007, 4.245], [-8.005, -4.002, 4.245], [-4.002, -12.007, 4.245], [-4.002, -8.005, 4.245], [-8.005, -8.005, 4.245], [-4.007, -2.001, 5.683], [-8.049, -10.008, 5.638], [-7.986, -1.996, 5.698], [-3.984, -10.006, 5.612], [-3.993, -6.007, 5.695], [-8.018, -6.004, 5.684], [-6.0, -10.011, 6.911], [-6.02, -6.055, 7.085], [-2.009, -1.946, 7.085], [-10.046, -10.0, 7.098], [-1.987, -5.875, 7.155], [-5.974, -2.13, 7.159], [-5.952, -11.819, 8.498], [-5.958, -8.201, 8.474], [-6.075, -0.058, 8.458], [-10.088, -7.939, 8.458], [-6.033, -4.197, 8.575], [-2.018, -3.81, 8.564], [-8.054, -11.329, 9.632], [-8.057, -8.698, 9.65], [-5.995, -9.954, 11.105], [-3.383, -9.992, 11.282], [-8.828, -10.014, 11.273], [-4.664, -7.529, 11.269], [-6.029, -0.394, 11.267], [-0.676, -0.547, 11.249], [-6.022, -5.054, 11.293], [-2.028, -2.966, 11.269], [-10.026, -7.631, 11.266], [-4.757, -2.735, 11.258], [-8.759, -5.3, 11.293], [-3.361, -5.305, 11.282], [-7.358, -2.692, 11.296], [-7.355, -7.325, 11.282], [-3.376, -0.704, 11.264], [-7.344, -9.968, 13.362], [-4.696, -10.079, 13.414], [-7.396, -0.342, 13.479], [-4.683, -5.276, 13.496], [-3.385, -7.542, 13.485], [-8.688, -2.877, 13.491], [-3.381, -2.771, 13.485], [-4.684, -0.493, 13.472], [-7.393, -5.137, 13.499], [-8.682, -7.702, 13.475], [-6.035, -7.602, 13.511], [-2.03, -0.428, 13.493], [-10.033, -10.027, 13.548], [-2.034, -5.216, 13.576], [-6.034, -2.837, 13.572], [-10.773, -11.235, 15.693], [-6.762, -8.832, 15.672], [-2.772, -6.438, 15.712], [-6.766, -4.03, 15.712], [-2.755, -1.62, 15.69], [-8.039, -11.217, 15.657], [-4.04, -8.82, 15.67], [-8.046, -6.426, 15.69], [-4.033, -4.016, 15.702], [-8.032, -1.612, 15.695], [-5.318, -11.214, 15.675], [-9.31, -8.811, 15.698], [-5.314, -6.412, 15.698], [-9.308, -4.0, 15.711], [-5.304, -1.597, 15.706], [-6.038, -0.407, 17.889], [-6.036, -10.019, 17.877], [-10.04, -7.625, 17.896], [-6.037, -5.219, 17.894], [-2.038, -2.816, 17.893], [-3.39, -0.468, 17.869], [-3.397, -10.075, 17.875], [-7.39, -7.687, 17.874], [-3.395, -5.281, 17.888], [-7.397, -2.88, 17.884], [-8.678, -9.967, 17.873], [-4.684, -7.564, 17.879], [-8.682, -5.158, 17.884], [-4.683, -2.75, 17.883], [-0.682, -0.344, 17.871], [-7.393, -9.955, 20.091], [-3.397, -7.557, 20.104], [-7.394, -5.161, 20.102], [-3.398, -2.757, 20.092], [-7.394, -0.346, 20.095], [-4.681, -0.476, 20.094], [-4.681, -10.072, 20.092], [-8.681, -7.677, 20.1], [-4.681, -5.284, 20.103], [-8.682, -2.875, 20.094], [-2.035, -0.41, 20.091], [-10.039, -10.015, 20.088], [-6.039, -7.618, 20.098], [-2.036, -5.221, 20.093], [-6.04, -2.815, 20.092], [-10.767, -11.208, 22.28], [-6.772, -8.814, 22.289], [-2.762, -6.42, 22.3], [-6.756, -4.021, 22.295], [-2.762, -1.62, 22.262], [-8.045, -11.21, 22.281], [-4.039, -8.821, 22.304], [-8.038, -6.42, 22.299], [-4.037, -4.019, 22.291], [-8.036, -1.617, 22.281], [-5.316, -11.213, 22.281], [-9.323, -8.81, 22.296], [-5.311, -6.418, 22.301], [-9.306, -4.027, 22.276], [-5.315, -1.622, 22.276]]}}, {"contact_face": "(10-10)", "contact_strains_percent": [4.0, -1.7], "area_angstrom2": 96.1, "formula": "Be48Si48Ta27Te54", "electron_barrier_eV": 2.01, "hole_barrier_eV": 0.4, "interface_energy_J_per_m2": 1.66, "k_mesh": [4, 2, 1], "largest_force_eV_per_angstrom": 0.072, "relaxation_settled": true, "thickest_mixed_layer_angstrom": 0.0, "contact_atoms": 75, "contact_atoms_over_3.6_angstrom_from_the_semiconductors": 50, "structure_from_the_learned_potential": {"lattice_angstrom": [[8.005, 0.0, 0.0], [0.0, 12.007, 0.0], [-1.313, -1.96, 37.079]], "species": ["Ta", "Ta", "Ta", "Si", "Si", "Si", "Si", "Si", "Si", "Si", "Si", "Si", "Ta", "Ta", "Ta", "Ta", "Ta", "Ta", "Si", "Si", "Si", "Te", "Te", "Te", "Te", "Te", "Te", "Be", "Be", "Be", "Be", "Be", "Te", "Te", "Te", "Te", "Te", "Te", "Be", "Be", "Be", "Be", "Be", "Be", "Te", "Te", "Te", "Te", "Te", "Te", "Be", "Be", "Be", "Be", "Be", "Be", "Te", "Te", "Te", "Te", "Te", "Te", "Be", "Be", "Be", "Be", "Be", "Be", "Te", "Te", "Te", "Te", "Te", "Te", "Be", "Be", "Be", "Be", "Be", "Be", "Te", "Te", "Te", "Te", "Te", "Te", "Be", "Be", "Be", "Be", "Be", "Be", "Te", "Te", "Te", "Te", "Te", "Te", "Be", "Be", "Be", "Be", "Be", "Be", "Te", "Te", "Te", "Te", "Te", "Te", "Be", "Be", "Be", "Be", "Be", "Be", "Te", "Te", "Te", "Te", "Te", "Te", "Be", "Ta", "Ta", "Ta", "Si", "Si", "Si", "Si", "Si", "Si", "Si", "Si", "Si", "Ta", "Ta", "Ta", "Ta", "Ta", "Ta", "Si", "Si", "Si", "Si", "Si", "Si", "Si", "Si", "Si", "Ta", "Ta", "Ta", "Si", "Si", "Si", "Si", "Si", "Si", "Si", "Si", "Si", "Ta", "Ta", "Ta", "Ta", "Ta", "Ta", "Si", "Si", "Si", "Si", "Si", "Si", "Si", "Si", "Si"], "cartesian_positions_angstrom": [[2.004, 8.011, -15.615], [7.334, 12.013, -15.502], [4.682, 4.006, -15.502], [0.414, 2.374, -14.945], [3.597, 1.644, -14.945], [0.92, 5.646, -14.779], [3.095, 10.377, -14.783], [6.246, 9.667, -14.703], [5.772, 6.356, -14.706], [3.289, 5.97, -14.287], [0.726, 10.049, -14.29], [6.008, 2.006, -14.224], [1.783, 0.472, -13.56], [2.226, 3.537, -13.556], [4.846, 11.757, -13.488], [7.166, 4.258, -13.488], [4.379, 8.271, -13.426], [7.638, 7.747, -13.427], [2.006, 8.002, -13.017], [7.301, 11.876, -12.729], [4.71, 4.139, -12.728], [3.758, 1.749, -11.689], [0.252, 2.252, -11.688], [4.145, 10.082, -11.242], [7.874, 5.932, -11.242], [7.842, 9.75, -11.203], [4.179, 6.267, -11.2], [1.99, 10.006, -9.957], [2.022, 6.006, -9.956], [2.003, 2.001, -9.891], [5.982, 9.996, -9.634], [6.034, 6.02, -9.633], [6.013, 0.097, -8.568], [2.046, 4.01, -8.54], [1.966, 12.0, -8.538], [6.001, 3.911, -8.569], [2.005, 8.005, -8.512], [6.007, 8.007, -8.318], [4.064, 12.011, -7.133], [7.948, 4.001, -7.134], [7.924, 12.018, -7.102], [4.088, 3.993, -7.102], [3.976, 7.997, -6.998], [0.032, 8.015, -6.998], [4.0, 1.994, -5.674], [3.994, 5.978, -5.648], [3.99, 10.025, -5.66], [0.005, 2.009, -5.674], [0.015, 5.984, -5.66], [0.011, 10.031, -5.648], [6.004, 10.006, -4.245], [6.004, 2.001, -4.245], [6.004, 6.004, -4.245], [2.001, 10.006, -4.245], [2.001, 2.001, -4.245], [2.001, 6.004, -4.245], [6.004, 12.007, -2.83], [6.004, 4.002, -2.83], [6.004, 8.005, -2.83], [2.001, 12.007, -2.83], [2.001, 4.002, -2.83], [2.001, 8.005, -2.83], [0.0, 8.005, -1.415], [0.0, 0.0, -1.415], [0.0, 4.002, -1.415], [4.002, 8.005, -1.415], [4.002, 0.0, -1.415], [4.002, 4.002, -1.415], [0.0, 10.006, 0.0], [0.0, 2.001, 0.0], [0.0, 6.004, 0.0], [4.002, 10.006, 0.0], [4.002, 2.001, 0.0], [4.002, 6.004, 0.0], [2.001, 6.004, 1.415], [2.001, 10.006, 1.415], [2.001, 2.001, 1.415], [6.004, 6.004, 1.415], [6.004, 10.006, 1.415], [6.004, 2.001, 1.415], [2.001, 8.005, 2.83], [2.001, 12.007, 2.83], [2.001, 4.002, 2.83], [6.004, 8.005, 2.83], [6.004, 12.007, 2.83], [6.004, 4.002, 2.83], [4.002, 4.002, 4.245], [4.002, 8.005, 4.245], [4.002, 0.0, 4.245], [8.005, 4.002, 4.245], [8.005, 8.005, 4.245], [8.005, 0.0, 4.245], [3.994, 6.003, 5.66], [4.0, 10.013, 5.662], [3.999, 1.994, 5.654], [-0.003, 6.012, 5.657], [0.007, 9.994, 5.664], [8.007, 2.001, 5.657], [6.002, 6.015, 7.068], [5.996, 1.998, 7.066], [6.004, 10.006, 7.074], [2.006, 1.999, 7.083], [2.004, 10.004, 7.098], [1.988, 6.004, 7.088], [5.987, 4.006, 8.45], [6.111, 12.004, 8.482], [1.984, 3.998, 8.495], [2.035, 12.01, 8.516], [5.899, 8.012, 8.494], [1.975, 7.997, 8.526], [4.094, 11.975, 9.834], [7.92, 8.037, 9.847], [7.983, 3.903, 9.91], [3.979, 4.1, 9.906], [0.081, 0.083, 10.02], [3.927, 7.929, 10.042], [4.417, 2.006, 11.107], [7.571, 6.001, 11.118], [-0.035, 9.992, 11.339], [4.055, 10.036, 11.345], [0.31, 2.042, 11.537], [3.663, 5.937, 11.56], [2.008, 10.038, 12.691], [0.778, 6.001, 13.502], [6.023, 10.039, 13.491], [3.28, 2.084, 13.517], [2.194, 11.87, 14.009], [1.85, 8.223, 14.034], [4.462, 4.342, 14.029], [7.116, 0.316, 14.025], [7.587, 3.773, 14.051], [4.933, 7.781, 14.056], [7.398, 8.02, 14.589], [4.657, 0.06, 14.587], [2.03, 4.048, 14.673], [0.486, 10.363, 15.383], [5.817, 2.368, 15.407], [6.232, 5.731, 15.42], [3.565, 9.734, 15.398], [0.881, 1.713, 15.436], [3.177, 6.386, 15.451], [6.029, 10.049, 16.192], [0.702, 6.044, 16.223], [3.35, 2.047, 16.23], [4.888, 7.79, 16.807], [7.546, 3.779, 16.793], [2.218, 11.772, 16.756], [4.511, 4.317, 16.803], [7.168, 0.301, 16.78], [1.835, 8.321, 16.773], [7.367, 8.054, 17.479], [2.027, 4.045, 17.5], [4.69, 0.041, 17.475], [3.119, 6.419, 18.116], [5.785, 2.417, 18.093], [0.445, 10.421, 18.08], [6.272, 5.686, 18.106], [0.947, 1.671, 18.098], [3.608, 9.682, 18.094], [6.029, 10.048, 18.806], [0.696, 6.051, 18.793], [3.369, 2.043, 18.812], [4.896, 7.728, 19.537], [7.578, 3.725, 19.514], [2.249, 11.72, 19.478], [1.814, 8.378, 19.514], [4.494, 4.371, 19.536], [7.14, 0.369, 19.478], [7.345, 8.056, 20.277], [2.043, 4.037, 20.283], [4.693, 0.043, 20.298], [3.538, 9.774, 20.898], [6.186, 5.776, 20.941], [0.872, 1.778, 20.874], [3.205, 6.32, 20.944], [5.854, 2.322, 20.897], [0.512, 10.314, 20.872]]}, "structure_relaxed_in_r2scan": {"lattice_angstrom": [[8.005, 0.0, 0.0], [0.0, 12.007, 0.0], [-1.31, -1.956, 37.128]], "species": ["Ta", "Ta", "Ta", "Si", "Si", "Si", "Si", "Si", "Si", "Si", "Si", "Si", "Ta", "Ta", "Ta", "Ta", "Ta", "Ta", "Si", "Si", "Si", "Te", "Te", "Te", "Te", "Te", "Te", "Be", "Be", "Be", "Be", "Be", "Te", "Te", "Te", "Te", "Te", "Te", "Be", "Be", "Be", "Be", "Be", "Be", "Te", "Te", "Te", "Te", "Te", "Te", "Be", "Be", "Be", "Be", "Be", "Be", "Te", "Te", "Te", "Te", "Te", "Te", "Be", "Be", "Be", "Be", "Be", "Be", "Te", "Te", "Te", "Te", "Te", "Te", "Be", "Be", "Be", "Be", "Be", "Be", "Te", "Te", "Te", "Te", "Te", "Te", "Be", "Be", "Be", "Be", "Be", "Be", "Te", "Te", "Te", "Te", "Te", "Te", "Be", "Be", "Be", "Be", "Be", "Be", "Te", "Te", "Te", "Te", "Te", "Te", "Be", "Be", "Be", "Be", "Be", "Be", "Te", "Te", "Te", "Te", "Te", "Te", "Be", "Ta", "Ta", "Ta", "Si", "Si", "Si", "Si", "Si", "Si", "Si", "Si", "Si", "Ta", "Ta", "Ta", "Ta", "Ta", "Ta", "Si", "Si", "Si", "Si", "Si", "Si", "Si", "Si", "Si", "Ta", "Ta", "Ta", "Si", "Si", "Si", "Si", "Si", "Si", "Si", "Si", "Si", "Ta", "Ta", "Ta", "Ta", "Ta", "Ta", "Si", "Si", "Si", "Si", "Si", "Si", "Si", "Si", "Si"], "cartesian_positions_angstrom": [[2.006, 8.01, -15.625], [7.325, 11.986, -15.516], [4.694, 4.029, -15.515], [0.397, 2.356, -14.94], [3.612, 1.652, -14.942], [0.927, 5.649, -14.797], [3.086, 10.371, -14.793], [6.245, 9.646, -14.704], [5.775, 6.372, -14.711], [3.298, 5.995, -14.33], [0.715, 10.022, -14.329], [6.008, 2.005, -14.269], [1.816, 0.478, -13.534], [2.195, 3.533, -13.536], [4.848, 11.755, -13.508], [7.17, 4.264, -13.511], [4.38, 8.284, -13.451], [7.638, 7.731, -13.45], [2.006, 8.012, -12.999], [7.286, 11.946, -12.756], [4.734, 4.069, -12.761], [3.775, 1.722, -11.667], [0.229, 2.283, -11.666], [4.139, 10.074, -11.247], [7.871, 5.941, -11.245], [7.87, 9.835, -11.224], [4.139, 6.176, -11.23], [2.014, 10.024, -9.948], [1.99, 5.989, -9.949], [2.001, 2.001, -9.859], [5.993, 10.031, -9.656], [6.016, 5.979, -9.659], [6.002, 0.099, -8.538], [2.04, 4.008, -8.518], [1.964, 12.003, -8.516], [6.005, 3.905, -8.54], [2.002, 8.006, -8.53], [6.003, 8.004, -8.376], [4.058, 12.011, -7.108], [7.95, 3.999, -7.11], [7.923, 12.011, -7.084], [4.085, 3.999, -7.086], [3.981, 8.004, -7.021], [0.023, 8.006, -7.022], [3.999, 1.997, -5.668], [3.993, 5.993, -5.654], [3.988, 10.02, -5.662], [0.004, 2.007, -5.669], [0.015, 5.989, -5.662], [0.01, 10.016, -5.655], [6.004, 10.006, -4.245], [6.004, 2.001, -4.245], [6.004, 6.004, -4.245], [2.001, 10.006, -4.245], [2.001, 2.001, -4.245], [2.001, 6.004, -4.245], [6.004, 12.007, -2.83], [6.004, 4.002, -2.83], [6.004, 8.005, -2.83], [2.001, 12.007, -2.83], [2.001, 4.002, -2.83], [2.001, 8.005, -2.83], [0.0, 8.005, -1.415], [0.0, 0.0, -1.415], [0.0, 4.002, -1.415], [4.002, 8.005, -1.415], [4.002, 0.0, -1.415], [4.002, 4.002, -1.415], [0.0, 10.006, 0.0], [0.0, 2.001, 0.0], [0.0, 6.004, 0.0], [4.002, 10.006, 0.0], [4.002, 2.001, 0.0], [4.002, 6.004, 0.0], [2.001, 6.004, 1.415], [2.001, 10.006, 1.415], [2.001, 2.001, 1.415], [6.004, 6.004, 1.415], [6.004, 10.006, 1.415], [6.004, 2.001, 1.415], [2.001, 8.005, 2.83], [2.001, 12.007, 2.83], [2.001, 4.002, 2.83], [6.004, 8.005, 2.83], [6.004, 12.007, 2.83], [6.004, 4.002, 2.83], [4.002, 4.002, 4.245], [4.002, 8.005, 4.245], [4.002, 0.0, 4.245], [8.005, 4.002, 4.245], [8.005, 8.005, 4.245], [8.005, 0.0, 4.245], [3.996, 6.004, 5.658], [4.001, 10.012, 5.66], [4.002, 1.992, 5.652], [-0.002, 6.012, 5.654], [0.007, 9.993, 5.662], [8.008, 1.997, 5.654], [6.004, 6.003, 7.064], [6.0, 1.995, 7.061], [6.006, 10.001, 7.067], [2.007, 1.992, 7.066], [2.006, 9.995, 7.085], [1.991, 5.999, 7.073], [5.994, 3.998, 8.451], [6.106, 11.995, 8.483], [1.985, 3.991, 8.462], [2.036, 11.997, 8.497], [5.913, 8.008, 8.492], [1.981, 7.994, 8.516], [4.08, 11.959, 9.818], [7.938, 8.035, 9.834], [8.005, 3.916, 9.895], [3.965, 4.072, 9.882], [0.092, 0.095, 10.004], [3.935, 7.903, 10.027], [4.376, 1.982, 11.094], [7.599, 6.007, 11.112], [-0.02, 9.996, 11.347], [4.057, 10.018, 11.355], [0.358, 2.054, 11.512], [3.625, 5.896, 11.517], [2.02, 10.034, 12.697], [0.789, 6.008, 13.487], [6.034, 10.05, 13.465], [3.267, 2.085, 13.499], [2.184, 11.893, 14.032], [1.894, 8.196, 14.048], [4.516, 4.284, 14.031], [7.145, 0.28, 14.043], [7.521, 3.852, 14.052], [4.928, 7.846, 14.089], [7.402, 8.031, 14.564], [4.67, 0.065, 14.547], [2.033, 4.06, 14.669], [0.488, 10.352, 15.418], [5.83, 2.338, 15.423], [6.233, 5.775, 15.447], [3.569, 9.768, 15.437], [0.873, 1.749, 15.442], [3.206, 6.361, 15.458], [6.032, 10.054, 16.209], [0.712, 6.06, 16.236], [3.359, 2.047, 16.245], [4.887, 7.834, 16.828], [7.544, 3.812, 16.803], [2.221, 11.799, 16.776], [4.522, 4.301, 16.815], [7.17, 0.277, 16.785], [1.843, 8.316, 16.799], [7.372, 8.06, 17.478], [2.031, 4.051, 17.493], [4.694, 0.045, 17.477], [3.144, 6.418, 18.13], [5.801, 2.417, 18.112], [0.457, 10.427, 18.108], [6.262, 5.691, 18.125], [0.933, 1.682, 18.111], [3.593, 9.692, 18.12], [6.033, 10.056, 18.827], [0.697, 6.058, 18.808], [3.365, 2.049, 18.823], [4.893, 7.75, 19.565], [7.574, 3.739, 19.544], [2.249, 11.726, 19.51], [1.83, 8.367, 19.552], [4.504, 4.364, 19.555], [7.144, 0.377, 19.507], [7.353, 8.064, 20.29], [2.047, 4.044, 20.291], [4.698, 0.05, 20.318], [3.535, 9.775, 20.948], [6.177, 5.772, 20.999], [0.874, 1.762, 20.932], [3.22, 6.334, 21.001], [5.862, 2.333, 20.942], [0.519, 10.344, 20.933]]}}], "notes_on_the_results": {"notes": ["in cells 1, 2 and 3 the two interfaces together are rich in the semiconductor's anions, as the search could choose among a face's endings and add atoms; a real contact with fewer to draw on could have another barrier", "the search could add or remove atoms at the chemical potentials given, as if from a reservoir, and the interface energy includes what that gained; had the two crystals been their only source, with pure elements left over, the same cells would give 2.07 J/m², or less if those elements reacted in turn"]}, "run_times": ["structure search with the learned potential PET-MAD, 3 runs (177 to 212 atoms): 683 to 1,057 s each on 16 vCPUs (AMD EPYC, Intel Xeon).", "r²SCAN relaxation in our DFT code, 3 runs (177 to 212 atoms): 270 to 463 s each on 16 vCPUs (AMD EPYC).", "r²SCAN single point in our DFT code (189 atoms): 1,509 s on 16 vCPUs (Intel Xeon).", "r²SCAN single point in our DFT code, 2 runs (177 to 212 atoms): 415 to 461 s each on 16 vCPUs (Intel Xeon)."]}